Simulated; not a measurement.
{"formula": "AgCu2F6", "space_group": "C2/m", "property": "barrier to an atom's migration", "of": {"atom": "Ag", "mechanism": "vacancy", "path": "the easiest that leads in all three directions"}, "method": {"name": "r²SCAN in a supercell, on paths from nudged elastic bands in the learned potential PET-OMat", "program": "The DFT code, with UPET 0.3.1 and ASE 3.30 for the paths", "known_error": "For vacancies in eight pure metals in our tests, plain r²SCAN missed measured barriers by 0.12 eV on average."}, "notes": ["The barrier is the least energy, above the lowest form of one isolated vacancy, at which the hops that were found join into one network in three directions. The energy to make the vacancy, its binding to other defects, and zero-point motion are left out.", "The supercell has 54 atoms and repeats every 8.6 Å, with the crystal's lattice held. The vacancy is neutral, since the crystal comes out as a metal. If the real one has a gap, its vacancy may be charged, and have another barrier.", "The potential's own figures and the size corrections come from structures that the learned potential PET-OMat relaxed and DFT didn't. The potential was trained on PBE.", "Each energy has its own size correction, for the strain between the defect and its periodic copies, which the potential finds in a cell of 324 atoms.", "The search follows a limited number of forms and hops, and can miss a lower path.", "Fixed settings of the search for hops, unless a run says otherwise: BFGS relaxes the defect's forms to 0.015 eV/Å or for 150 steps, whichever comes first. Each hop is first relaxed halfway along, in up to 5 of the roomiest ways past the atoms in between. Only hops that may bear on a barrier, and a few more, get a band, by one of those ways. Another way gets one only if its middle lies below that band's top, so a lower way can be missed. A band starts with 5 to 9 images between its ends, and has springs of 1 eV/Å² and the improved tangent. FIRE moves it to 0.3 eV/Å or for 25 steps, and then, with its top image climbing and looser limits for the others, to 0.04 eV/Å or for 80 steps. A band that passes a resting place is split there. A top image that hasn't settled is then moved on its own, by BFGS. A hop is given up if its ends relax to other places, if over 0.12 eV/Å is left on its top image, or if an atom jumps over 2.2 Å between images. In a larger cell BFGS relaxes each form and saddle to 0.01 eV/Å or for 110 steps, with a saddle kept from moving along its unstable mode, or along its band if none is found. It counts as lost there if its fastest atom's distance to one of its 4 nearest neighbours changes by over 0.3 Å. Any band still running 120 minutes into the search is stopped, and so is any relaxation at 180 minutes.", "Fixed settings of the denser bands in PET-OMat: up to 12 hops that still have no saddle, and may decide the easiest path or the barrier that was asked for, get such bands from two starts, and keep the lower. Those have 7 to 35 images between their ends, whatever number the run has set, and springs of 5 eV/Å². FIRE moves them whole for up to 250 steps, and only then do their top images climb, by BFGS. They are given up 220 minutes into the search, and in this potential the search's other two limits on time are 180 minutes longer than usual.", "Fixed settings of DFT's correction of a hop: it takes up to 10 quasi-Newton steps, which start from the potential's force constants and move no atom over 0.2 Å. They end once the next is predicted to change the energy by under 0.02 eV, or 0.06 after the last that is allowed, and that change is added. A saddle whose first forces reach 0.15 eV/Å (rms) is also tested by a step off it, if any step is left.", "The remaining notes are on the crystal's structure and ground state.", "Without a U, r²SCAN can turn an insulating oxide or halide with moments into a metal.", "r²SCAN can give a metal moments that are too large, or that the real one lacks, and can choose the wrong order."], "caution": "Some of these results are doubtful; see the notes after them.", "values": {"barrier_in_all_three_directions_eV": 1.38, "hops_calculated_in_DFT": [{"between": "two Ag sites", "length_Å": 5.11, "direction": "along ⟨110⟩", "saddle_above_the_lowest_form_eV": 1.19}, {"between": "two Ag sites", "length_Å": 4.87, "direction": "along c", "saddle_above_the_lowest_form_eV": 1.38}], "neighbours_of_the_moving_atom": {"at_the_limiting_saddle": "6 F at 2.14 to 2.44 Å and 6 Cu at 2.93 to 3.17 Å", "nearest_other_atom_there": "F at 3.53 Å", "nearest_F_there_had_they_not_moved": "2.05 to 2.32 Å", "nearest_F_when_it_is_on_its_lattice_site": "6 at 2.26 to 2.46 Å"}, "size_correction_in_the_barrier_eV": -0.26, "by_the_learned_potential_alone": {"barrier_in_all_three_directions_eV": 1.4, "energies_along_the_limiting_hop_without_size_correction_eV": [0.0, 0.3, 0.97, 1.41, 1.65, 1.66, 1.64, 1.38, 0.93, 0.29, 0.0], "limiting_hop_bows_by_Å": 0.2}}, "structure": {"cell": {"a": 5.452, "b": 8.634, "c": 4.875, "beta": 90.06}, "sites": [["Ag", "2a", 0, 0, 0], ["Cu", "4h", 0, 0.3314, 0.5], ["F", "4i", 0.3747, 0, 0.7178], ["F", "8j", 0.165, 0.1788, 0.2842]], "relaxed_in": "r²SCAN", "starting_structure": "a calculated one from the Alexandria database"}, "ground_state": {"method": "r²SCAN", "program": "dft", "energy_above_hull_meV_per_atom": 15, "magnetic_order": "ferromagnetic"}, "notes_on_the_results": {"notes": ["The supercell's net moment is 19.0 μB with the vacancy at rest, and 19.0 at the saddle, where the moving Ag has 0.5. Each was started from one pattern of spins, and other states of the spins or orbitals, which weren't searched, could shift the barrier.", "On the potential's vacancy and saddle, r²SCAN found forces of 0.10 eV/Å (rms). Relaxing them in r²SCAN moved atoms by up to 0.06 Å. That took 1 step for the vacancy and 1 step for the saddle.", "Of 3 candidate hops, the potential has a finished band for each. With no correction for the cell's size, it has the limiting hop's top at 1.66 eV. The lowest hop that this calculation left to the potential is one of 5.45 Å along a, with its top at 1.78 eV.", "The easiest path, which crosses the crystal in the ab plane, takes 1.19 eV, by a calculation that rests partly on structures which only the potential relaxed.", "For such a defect a potential can be much farther from DFT than for a simple ion in a salt. To the potential this lattice is squeezed, with a mean pressure of 3.4 GPa, which can shift its own values. PET-OMat takes no spins as input, and learned mostly from parallel ones.", "In the supercell the potential has 1.39 eV for the saddle that limits its own easiest path, and on the same structures, with no atom moved, a second potential, MACE-MPA-0, has 1.32 eV.", "The remaining notes are on the crystal's structure and ground state.", "The crystal's relaxation began in space group P-31m with 9 atoms in the primitive cell, and didn't keep that symmetry."]}, "run_times": {"this_property": ["The learned potential PET-OMat, relaxations and nudged elastic bands for a vacancy's hops, then single points of the smaller cell in MACE-MPA-0 (53 atoms, at least 3 paths, minima and saddles relaxed again with 323 atoms): 3.6 min on 16 vCPUs (AMD EPYC).", "The learned potential PET-OMat, finite-difference Hessian to precondition DFT's steps, 3 runs (53 atoms): 28 to 38 s each on 4 vCPUs (Intel Xeon), summing to 96 s.", "r²SCAN single point, 6 runs (53 atoms, 100 k-points, spin-polarised): 58 s to 5.8 min each on 16 vCPUs, summing to 18 min.", "Together these used 5.9 vCPU-hours."]}}